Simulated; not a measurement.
{"formula": "VS3", "space_group": "P2_1/m", "property": "a calculation that gave no result", "of": {"calculation": "a slab", "settings": {"faces": 3, "most_electrons": 3000, "hybrid_electrons": 1200, "states": true, "thickness": 12, "hybrid": true}, "face": "(1 0 2)", "cut": "1 of 2"}, "method": {"name": "a slab, for the crystal as relaxed in r²SCAN+rVV10", "program": "dft"}, "notes": ["The remaining notes are on the crystal's structure and ground state.", "Without a U, the gap in r²SCAN+rVV10 of a compound with moments on an open d shell can be several times too narrow.", "r²SCAN+rVV10 can choose the wrong magnetic order, or give one to a crystal that really has none."], "caution": "The crystal's structure or ground state is in some doubt; see the notes after the results.", "structure": {"cell": {"a": 4.859, "b": 3.341, "c": 8.851, "beta": 97.57}, "sites": [["V", "2e", 0.2143, 0.25, 0.3495], ["S", "2e", 0.0349, 0.25, 0.8182], ["S", "2e", 0.6263, 0.25, 0.8242], ["S", "2e", 0.7382, 0.25, 0.4535]], "relaxed_in": "r²SCAN+rVV10", "starting_structure": "a calculated one from the Alexandria database"}, "ground_state": {"method": "r²SCAN+rVV10", "program": "dft", "energy_above_hull_meV_per_atom": 23, "magnetic_order": "antiferromagnetic"}, "notes_on_the_results": {"notes": ["The slab of (1 0 2) gave no values. A run needed more time or memory than it was given.", "The remaining notes are on the crystal's structure and ground state.", "Learned potentials relaxed some other structures of this formula and put them higher, and DFT didn't calculate them, so one may still be lower."]}, "run_times": {"this_calculation": ["The learned potential PET-OMat, first guess at the structure, which DFT may not use (16 atoms): 12 s on 4 vCPUs (Intel Xeon).", "The learned potential PET-OMat, screening and relaxations of candidate slabs, 3 runs (at most 96 atoms): from 76 s (1 face) to 5.8 min (14 faces) on 16 vCPUs, summing to 9.0 min.", "r²SCAN+rVV10 relaxation in a fixed cell (32 atoms, 16 k-points, spin-polarised, cell with vacuum, 4 steps): 4 s on one H100 GPU.", "r²SCAN+rVV10 relaxation in a fixed cell, 5 runs (spin-polarised, cell with vacuum): from 37 s (48 atoms, 16 k-points, 2 steps) to 4.7 min (96 atoms, 8 k-points, 5 steps) on 16 vCPUs (Intel Xeon), summing to 14 min.", "r²SCAN+rVV10 single point, 2 runs (spin-polarised): 3 s (16 atoms, 100 k-points) and 3 s (32 atoms, 25 k-points, cell with vacuum) on one H100 GPU.", "r²SCAN+rVV10 single point, 13 runs (spin-polarised): from 14 s (32 atoms, 9 k-points, cell with vacuum) to 12 min (96 atoms, 36 k-points, cell with vacuum) on 16 vCPUs, summing to 29 min.", "r²SCAN+rVV10 single point with band energies, 5 runs (spin-polarised): from 6 s (16 atoms, 24 k-points, bands at 1 k-point) to 5.9 min (112 atoms, 10 k-points, bands at 17 k-points, cell with vacuum) on 16 vCPUs (Intel Xeon), summing to 14 min.", "HSE06 single point with band energies (16 atoms, 24 k-points, bands at 2 k-points, spin-polarised): 28 s on 16 vCPUs (AMD EPYC).", "HSE06 single point, 3 runs (spin-polarised, cell with vacuum): from 2.2 min (32 atoms, 9 k-points) to 18 min (64 atoms, 6 k-points) on 16 vCPUs (Intel Xeon), summing to 27 min.", "r²SCAN+rVV10 relaxation in a fixed cell, with its SCF unconverged (64 atoms, 8 k-points, spin-polarised, cell with vacuum): 20 min on 16 vCPUs (Intel Xeon).", "r²SCAN+rVV10 relaxation in a fixed cell, unfinished (64 atoms, 8 k-points, spin-polarised, cell with vacuum): 5.0 h on 32 vCPUs (Intel Xeon).", "Together these used 190 vCPU-hours and 9 s of an H100."]}}